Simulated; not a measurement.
{"formula": "MgAlO(PO4)", "space_group": "P2_1/c", "property": "phonon spectrum", "method": {"name": "harmonic phonons by finite displacements in r²SCAN", "program": "The DFT code for the forces and phonopy 4.13 for the interpolation, with our own scripts for the force constants and sums", "known_error": "In our tests of r²SCAN on insulators without moments, the highest optical frequency at Γ, without any longitudinal shift, was typically 1.3% from the measured one (91 crystals) and the entropy at 298 K 1.2% (62), with nine in ten within about 6 and 4%, but one soft polar mode was 30% too low."}, "notes": ["The force constants are from frozen waves at 8 distinct wavevectors, on a superlattice that is at least 10 Å across.", "The LO–TO splitting is from Born charges and ε∞ found by perturbation theory with r²SCAN.", "The optical frequencies at Γ are without the shift of the longitudinal modes.", "The sums over the modes are given whether or not the crystal survives to each temperature, and leave out anharmonicity and thermal expansion.", "An instability between the calculated wavevectors could be missed, as could a weak one to a uniform strain.", "The Debye temperature is that of a Debye spectrum with the same mean frequency, and can lie far from the usual one, which rests on the sound waves.", "The dispersion's lines are in the reciprocal axes of the conventional cell, and run from Γ up to the wave that doubles the primitive cell. A point with * is interpolated, which is least sure for the lowest branches, and can make a real mode imaginary. At ζ = 0 the longitudinal modes have their shift for that direction. Only the lowest and the highest modes are listed, and … stands for the rest.", "Wavevectors q are in the reciprocal axes of the conventional cell.", "The remaining notes are on the crystal's structure and ground state.", "The gap in r²SCAN is typically 20 to 30% too narrow, by our tests."], "values": {"has_imaginary_modes": false, "highest_frequency_cm-1": 1220, "optical_frequencies_at_gamma_cm-1": [85, 102, 124, 129, 131, 145, 149, 155, 162, 171, 178, 179, 180, 191, 194, 217, 227, 228, 239, 248, 251, 252, 258, 260, 283, 285, 290, 299, 321, 324, 327, 333, 335, 345, 348, 354, 368, 368, 377, 392, 398, 400, 401, 437, 437, 444, 454, 466, 481, 492, 496, 501, 505, 507, 512, 520, 539, 561, 566, 573, 587, 589, 619, 629, 636, 665, 684, 684, 690, 696, 737, 751, 755, 867, 867, 892, 909, 1006, 1018, 1023, 1025, 1041, 1052, 1066, 1069, 1074, 1079, 1079, 1108, 1119, 1120, 1148, 1181], "highest_longitudinal_frequency_at_gamma_cm-1": 1220, "frequencies_at_zone_boundary_cm-1": {"q = (0, 1/2, 0)": [60, 60, 74, 74, 113, 113, 119, 119, 136, 136, 156, 156, 168, 168, 181, 181, 195, 195, 214, 214, 237, 237, 253, 253, 259, 259, 274, 274, 287, 287, 322, 322, 328, 328, 332, 332, 349, 349, 360, 360, 374, 374, 397, 397, 405, 405, 427, 427, 454, 454, 480, 480, 492, 492, 509, 509, 512, 512, 529, 529, 564, 564, 584, 584, 603, 603, 655, 655, 666, 666, 687, 687, 727, 727, 753, 753, 867, 867, 914, 914, 1011, 1011, 1027, 1027, 1048, 1048, 1075, 1075, 1077, 1077, 1092, 1092, 1137, 1137, 1185, 1185], "q = (1/2, 0, 0)": [69, 84, 92, 99, 116, 123, 126, 127, 130, 139, 140, 167, 177, 177, 187, 188, 193, 193, 200, 222, 224, 227, 228, 242, 246, 255, 273, 277, 280, 286, 311, 312, 314, 314, 328, 336, 343, 343, 350, 352, 363, 369, 394, 412, 428, 445, 452, 456, 458, 461, 482, 485, 491, 496, 503, 504, 513, 514, 522, 542, 566, 566, 568, 579, 600, 615, 633, 633, 680, 686, 687, 699, 702, 737, 759, 762, 867, 867, 890, 894, 1010, 1020, 1022, 1024, 1041, 1051, 1060, 1069, 1078, 1087, 1096, 1103, 1116, 1138, 1186, 1218], "q = (1/2, 1/2, 0)": [92, 92, 100, 100, 119, 119, 126, 126, 132, 132, 150, 150, 158, 158, 193, 193, 200, 200, 210, 210, 228, 228, 237, 237, 250, 250, 270, 270, 283, 283, 310, 310, 324, 324, 333, 333, 339, 339, 351, 351, 364, 364, 404, 404, 431, 431, 448, 448, 471, 471, 482, 482, 495, 495, 498, 498, 512, 512, 534, 534, 567, 567, 583, 583, 599, 599, 639, 639, 674, 674, 693, 693, 729, 729, 757, 757, 867, 867, 894, 894, 1017, 1017, 1022, 1022, 1044, 1044, 1070, 1070, 1081, 1081, 1102, 1102, 1120, 1120, 1204, 1204], "q = (0, 1/2, 1/2)": [97, 97, 118, 118, 127, 127, 151, 151, 163, 163, 178, 178, 186, 186, 206, 206, 212, 212, 224, 224, 229, 229, 235, 235, 255, 255, 269, 269, 281, 281, 293, 293, 307, 307, 319, 319, 350, 350, 355, 355, 383, 383, 386, 386, 420, 420, 424, 424, 466, 466, 469, 469, 486, 486, 494, 494, 520, 520, 524, 524, 570, 570, 578, 578, 600, 600, 628, 628, 661, 661, 692, 692, 738, 738, 751, 751, 892, 892, 911, 911, 1014, 1014, 1025, 1025, 1049, 1049, 1075, 1075, 1079, 1079, 1118, 1118, 1120, 1120, 1154, 1154], "q = (0, 0, 1/2)": [99, 99, 122, 122, 131, 131, 157, 157, 166, 166, 177, 177, 180, 180, 191, 191, 201, 201, 216, 216, 234, 234, 243, 243, 266, 266, 269, 269, 282, 282, 296, 296, 307, 307, 317, 317, 344, 344, 362, 362, 384, 384, 389, 389, 411, 411, 432, 432, 458, 458, 480, 480, 483, 483, 495, 495, 512, 512, 524, 524, 567, 567, 582, 582, 601, 601, 629, 629, 660, 660, 692, 692, 734, 734, 753, 753, 892, 892, 911, 911, 1014, 1014, 1026, 1026, 1044, 1044, 1074, 1074, 1089, 1089, 1117, 1117, 1129, 1129, 1144, 1144], "q = (1/2, 0, 1/2)": [101, 101, 119, 119, 128, 128, 148, 148, 160, 160, 174, 174, 180, 180, 194, 194, 208, 208, 223, 223, 233, 233, 251, 251, 254, 254, 263, 263, 274, 274, 282, 282, 294, 294, 316, 316, 341, 341, 368, 368, 378, 378, 406, 406, 419, 419, 434, 434, 466, 466, 473, 473, 494, 494, 505, 505, 509, 509, 543, 543, 564, 564, 576, 576, 593, 593, 637, 637, 654, 654, 700, 700, 737, 737, 748, 748, 894, 894, 895, 895, 1011, 1011, 1022, 1022, 1047, 1047, 1076, 1076, 1079, 1079, 1116, 1116, 1140, 1140, 1157, 1157], "q = (1/2, 1/2, 1/2)": [115, 115, 119, 119, 120, 120, 146, 146, 153, 153, 167, 167, 189, 189, 196, 196, 213, 213, 224, 224, 229, 229, 247, 247, 258, 258, 260, 260, 279, 279, 289, 289, 298, 298, 306, 306, 348, 348, 368, 368, 370, 370, 402, 402, 423, 423, 430, 430, 469, 469, 473, 473, 497, 497, 500, 500, 512, 512, 543, 543, 567, 567, 569, 569, 595, 595, 638, 638, 652, 652, 701, 701, 742, 742, 743, 743, 894, 894, 895, 895, 1010, 1010, 1024, 1024, 1042, 1042, 1076, 1076, 1085, 1085, 1108, 1108, 1146, 1146, 1155, 1155]}, "dispersion_cm-1": {"(ζ, 0, 0)": {"ζ = 0": [0, 0, 0, 85, 105, 124, 129, 131, 145, 149, 155, 162, 171, 178, 179, 180, 194, "…", 1119, 1120, 1148, 1168, 1218], "ζ = 1/4*": [43, 52, 85, 95, 106, 122, 128, 136, 139, 143, 148, 148, 165, 168, 174, "…", 1108, 1130, 1133, 1179, 1218], "ζ = 1/2": [69, 84, 92, 99, 116, 123, 125, 127, 130, 139, 140, 167, 177, 177, 187, "…", 1103, 1116, 1138, 1186, 1218]}, "(0, ζ, 0)": {"ζ = 0": [0, 0, 0, 85, 102, 124, 129, 131, 145, 150, 155, 162, 171, 178, 179, 180, 191, "…", 1108, 1120, 1148, 1181, 1188], "ζ = 1/4*": [32, 38, 61, 79, 106, 109, 128, 130, 138, 144, 158, 166, 168, 175, 176, "…", 1101, 1127, 1145, 1182, 1187], "ζ = 1/2": [60, 60, 74, 74, 113, 113, 119, 119, 136, 136, 156, 156, 168, 168, 181, 181, 195, 195, 214, 214, 237, 237, 253, 253, 259, 259, 274, 274, 287, 287, "…", 1075, 1075, 1077, 1077, 1092, 1092, 1137, 1137, 1185, 1185]}, "(0, 0, ζ)": {"ζ = 0": [0, 0, 0, 85, 103, 124, 129, 131, 145, 149, 155, 162, 171, 178, 179, 180, 191, "…", 1119, 1120, 1126, 1148, 1185], "ζ = 1/4*": [51, 65, 107, 121, 130, 131, 136, 147, 149, 156, 162, 172, 174, 181, 184, "…", 1120, 1125, 1127, 1142, 1170], "ζ = 1/2": [99, 99, 122, 122, 131, 131, 157, 157, 166, 166, 177, 177, 180, 180, 191, 191, 201, 201, 216, 216, 234, 234, 243, 243, 266, 266, 269, 269, 282, 282, "…", 1074, 1074, 1089, 1089, 1117, 1117, 1129, 1129, 1144, 1144]}}, "density_of_states": {"bin_width_cm-1": 100, "percent_of_modes": [2, 15, 15, 12, 12, 11, 7, 4, 3, 1, 11, 6, 0]}, "mean_frequency_cm-1": 515, "mean_frequency_by_element_cm-1": {"Mg": 317, "Al": 490, "P": 660, "O": 531}, "debye_temperature_of_the_mean_frequency_K": 989, "widest_gap_cm-1": 102, "branch_groups": [{"branches": 60, "range_cm-1": [0, 545], "kinetic_energy_percent": {"O": 61, "Mg": 19, "Al": 12}}, {"branches": 16, "range_cm-1": [560, 765], "kinetic_energy_percent": {"O": 58, "Al": 23, "P": 17}}, {"branches": 4, "range_cm-1": [867, 919], "kinetic_energy_percent": {"O": 76, "Al": 23}}, {"branches": 4, "range_cm-1": [1006, 1027], "kinetic_energy_percent": {"O": 84, "P": 13}}, {"branches": 12, "range_cm-1": [1040, 1220], "kinetic_energy_percent": {"O": 65, "P": 34}}], "zero_point_energy_meV_per_atom": 95.8, "vibrational_free_energy_meV_per_atom": {"50 K": 96, "100 K": 95, "200 K": 89, "298 K": 78, "600 K": 12, "1000 K": -126}, "vibrational_entropy_J_per_K_mol_atoms": {"50 K": 0.6, "100 K": 2.8, "200 K": 8.5, "298 K": 14.0, "600 K": 27.1, "1000 K": 38.6}, "isochoric_heat_capacity_J_per_K_mol_atoms": {"50 K": 1.5, "100 K": 5.3, "200 K": 11.6, "298 K": 15.7, "600 K": 21.4, "1000 K": 23.5}, "isochoric_specific_heat_at_298_K_J_per_g_K": 0.773, "mean_on_site_force_constant_N_per_m": {"Mg": 166, "Al": 478, "P": 1062, "O": 367}, "rms_displacement_along_one_axis_at_298_K_Å": {"Mg": 0.08, "Al": 0.07, "P": 0.067, "O": 0.089}, "rms_displacement_along_one_axis_at_0_K_Å": {"Mg": 0.051, "Al": 0.044, "P": 0.04, "O": 0.057}, "rms_displacement_by_axis_at_298_K_Å": {"Mg": {"a": 0.087, "b": 0.075, "c": 0.081}, "Al": {"a": 0.071, "b": 0.069, "c": 0.071}, "P": {"a": 0.067, "b": 0.065, "c": 0.071}, "O": {"a": 0.092, "b": 0.086, "c": 0.09}}}, "structure": {"cell": {"a": 7.111, "b": 10.342, "c": 5.454, "beta": 98.51}, "sites": [["Mg", "4e", 0.0154, 0.1421, 0.1162], ["Al", "4e", 0.36, 0.1747, 0.5573], ["P", "4e", 0.2188, 0.5983, 0.9327], ["O", "4e", 0.0857, 0.6846, 0.0599], ["O", "4e", 0.1107, 0.5457, 0.688], ["O", "4e", 0.2688, 0.2191, 0.2554], ["O", "4e", 0.2853, 0.015, 0.6069], ["O", "4e", 0.3914, 0.6768, 0.8819]], "relaxed_in": "r²SCAN", "starting_structure": "a calculated one from the Materials Project"}, "ground_state": {"method": "r²SCAN", "program": "dft", "energy_above_hull_meV_per_atom": 0, "magnetic_order": "none"}, "notes_on_the_results": {"notes": ["The zone's boundary is listed only where a wave doubles the cell. The softest mode there has 51% of its kinetic energy on O, 21% on Al, 15% on P and 13% on Mg. O moves furthest."]}, "run_times": {"this_property": ["r²SCAN single point (32 atoms, 32 k-points): 27 s on 4 vCPUs (AMD EPYC).", "r²SCAN single point, 218 runs: from 8 s (32 atoms, 32 k-points) to 26 s (64 atoms, 16 k-points) on 16 vCPUs (AMD EPYC), summing to 61 min.", "r²SCAN DFPT permittivity and Born charges with their ground state (32 atoms, 36 k-points, further k-points of its own for the field's response): 26 s on 16 vCPUs (AMD EPYC).", "phonopy, phonon spectrum and thermal properties from given force constants (32 atoms): 25 s on 4 vCPUs (Intel Xeon).", "phonopy, phonon density of states from given force constants (32 atoms): 7 s on 4 vCPUs (Intel Xeon).", "phonopy, phonon dispersion from given force constants (32 atoms): 2 s on 4 vCPUs (Intel Xeon).", "Together these used 16 vCPU-hours."]}}